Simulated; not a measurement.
{"material": "amorphous Sn₆₆Mg₂₅Si₉ oxide", "nominal_atomic_percent": {"Mg": 9.09, "O": 63.64, "Si": 3.27, "Sn": 24.0}, "how_its_cells_were_made": "The learned potential PET-MAD-S 1.6 cooled 6 melts of about 100 atoms (starting temperature 3400 to 3500 K) at 74 to 78 K/ps, with its pressure corrected to DFT's, to 45% of their starting temperature, and then to 300 K in a few ps. VASP, in r²SCAN+rVV10 without spin, then relaxed each glass's atoms and volume at 0 K. Springs kept the hot anions from pairing. So fast a quench leaves more disorder than a real glass has, and the composition may really crystallise or unmix.", "cell": "Number 3 of 6. One cell's values scatter about the glass's.", "atoms_in_the_cell": {"Mg": 9, "O": 65, "Si": 4, "Sn": 24}, "structure": {"method": "A learned potential's quench, last relaxed in r²SCAN+rVV10 by our DFT code.", "cubic_cell_side_angstrom": 10.804, "positions_angstrom": {"Mg": [[6.93, 6.03, 7.05], [2.53, 9.09, 3.78], [3.55, 3.62, 1.17], [1.37, 2.11, 10.49], [0.93, 4.74, 9.01], [9.46, 1.26, 2.07], [9.17, 5.97, 3.39], [8.18, 8.89, 6.87], [0.41, 3.94, 5.38]], "O": [[9.69, 3.31, 1.37], [6.16, 10.24, 9.94], [5.22, 5.55, 8.01], [5.0, 4.62, 4.17], [8.12, 1.73, 0.41], [7.38, 4.32, 0.34], [2.31, 1.65, 5.26], [3.52, 5.46, 2.12], [3.29, 1.58, 10.35], [1.96, 9.75, 10.06], [4.96, 7.35, 0.69], [4.06, 0.41, 7.96], [3.84, 6.69, 5.89], [5.68, 2.8, 9.22], [4.17, 8.59, 9.25], [7.12, 4.36, 5.85], [4.3, 4.99, 10.68], [7.13, 6.6, 9.8], [10.14, 0.04, 9.67], [6.28, 7.98, 7.34], [3.95, 9.77, 5.32], [10.51, 7.99, 0.1], [6.96, 1.39, 6.22], [0.13, 7.58, 8.34], [1.47, 0.93, 7.81], [2.29, 7.03, 0.46], [10.74, 2.8, 9.33], [7.87, 1.81, 3.22], [7.47, 4.79, 3.19], [2.55, 3.68, 8.59], [4.28, 3.36, 6.69], [7.29, 8.29, 1.76], [8.41, 1.59, 8.6], [9.67, 8.22, 5.56], [9.48, 10.6, 6.71], [4.47, 7.9, 3.56], [1.06, 9.22, 2.1], [1.3, 9.96, 5.02], [8.7, 6.75, 7.51], [5.2, 1.66, 4.19], [9.98, 5.43, 5.03], [0.59, 3.26, 3.34], [6.79, 9.55, 5.47], [8.19, 8.95, 9.11], [2.89, 0.02, 2.98], [5.34, 2.57, 1.45], [10.73, 5.51, 2.14], [1.79, 7.2, 3.6], [3.13, 2.57, 2.8], [2.54, 6.17, 8.86], [2.5, 4.51, 5.01], [6.56, 6.64, 5.0], [1.5, 3.77, 0.79], [9.99, 5.3, 9.93], [7.85, 4.2, 8.49], [4.33, 10.16, 1.03], [2.27, 8.8, 7.23], [9.09, 10.12, 1.19], [0.98, 5.19, 7.0], [9.89, 2.74, 6.54], [10.43, 0.82, 3.77], [6.0, 10.48, 2.84], [8.52, 9.94, 3.68], [9.61, 7.77, 2.69], [0.64, 1.06, 1.24]], "Si": [[6.53, 5.08, 4.52], [8.62, 9.0, 2.34], [0.32, 3.95, 1.88], [3.73, 6.28, 0.71]], "Sn": [[3.95, 2.35, 8.45], [8.1, 0.09, 10.0], [9.0, 3.48, 10.12], [10.36, 1.22, 7.89], [6.89, 0.48, 4.49], [2.04, 8.03, 8.98], [3.92, 10.48, 9.91], [0.32, 10.01, 0.43], [9.26, 7.12, 9.47], [3.36, 6.05, 4.01], [3.27, 5.2, 7.26], [5.23, 8.28, 5.61], [7.2, 3.11, 1.9], [0.73, 7.3, 1.83], [1.47, 1.35, 3.33], [6.14, 8.26, 9.3], [2.55, 10.62, 6.51], [10.46, 6.66, 6.5], [5.41, 8.75, 2.01], [4.5, 0.98, 2.37], [7.92, 2.87, 6.96], [6.05, 4.71, 9.62], [10.17, 10.02, 4.94], [3.81, 2.95, 4.8]]}}, "density": {"method": "The volume that VASP's r²SCAN+rVV10 gave after the learned potential's quench.", "known_error": "It was 4% from the measured density (root mean square) in 45 oxide glasses and dense films.", "g_per_cm3": 5.56}, "thermal_conductivity": {"method": "Calculated by the harmonic theory of Allen and Feldman, in r²SCAN+rVV10 without spin, by our plane-wave PAW DFT code. That relaxed the cell's atoms again at its volume, to 0.003 eV/Å, and found its force constants by perturbation theory, at 500 eV and Γ. They were interpolated to 4×4×4 wavevectors, with the long-ranged forces of the Born charges. A mode's diffusivity sums its couplings to the others by the heat flux, and we gave that sum's delta function a Gaussian's standard deviation of 1.2 meV, which is four spacings of the lower half of the modes. The modes have Bose–Einstein statistics, and the structure is frozen at every temperature. Anharmonicity, the long free paths of sound waves, any electrons' heat and a film's interfaces are left out.", "known_error": "It usually reads low, and it failed its check on films. For about 55 bulk oxide glasses at room temperature, it gave a median 0.8 of the measured value, and 0.65 to 1.1 for eight in ten. About a quarter of those were measured as diffusivities, which we multiplied by our own heat capacities. For 19 oxide and nitride films the median was 0.8 too, but that range was 0.5 to 1.6, and it predicted the changes between one laboratory's films no better than assuming none. In–Zn and In–Ga–Zn oxides read 0.45 to 0.75, and no oxide of Hf or Zr could be checked. Other temperatures are nearly unchecked, and the cold values can be much lower still, as Si₃N₄'s was at 100 K.", "at_300_k_w_per_m_k": 0.807, "along_x_y_and_z_at_300_k_w_per_m_k": [0.777, 0.895, 0.749], "by_temperature_w_per_m_k": {"100 K": 0.428, "150 K": 0.582, "200 K": 0.686, "250 K": 0.757, "300 K": 0.807, "400 K": 0.869, "500 K": 0.903, "600 K": 0.923}}, "dielectric_response": {"method": "Perturbation theory in r²SCAN+rVV10 by our DFT code, on a shifted 2×2×2 mesh, with the ions' part from the harmonic modes at Γ. One soft mode can dominate that part in a cell.", "known_error": "These weren't themselves checked against measurements. In 356 oxide cells both constants were a median 2% above those of a method in VASP, whose static constant erred by about 25% against measured oxides. That one was 1.6 to 1.8 times too high for five of nine films with much La or Zr, and only 0.4 to 0.6 of the four highest measured constants, those of Nb₂O₅, SrTa₂O₆, LaLuO₃ and a bismuth borate.", "electronic_dielectric_constant": 3.76, "static_dielectric_constant": 11.6, "mean_born_charges_e": {"Mg": 2.16, "O": -1.99, "Si": 3.39, "Sn": 4.01}}, "run_times": ["r²SCAN+rVV10 relaxation, perturbation theory with a field and Allen–Feldman sums in our DFT code (102 atoms): 538 s on 16 vCPUs (AMD EPYC)."]}